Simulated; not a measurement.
{"formula": "TaP4S6Cl5", "space_group": "P-1", "property": "band gap", "method": {"name": "HSE06, without phonons or spin–orbit coupling, but for the values that name the coupling", "program": "dft", "known_error": ""}, "notes": ["The change that spin–orbit coupling makes to the gap is from HSE06 made self-consistent with it.", "Coordinates of k are in the reciprocal axes of the conventional cell."], "values": {"band_gap_eV": 2.98, "gap_type": "indirect", "valence_top_at": "zone-boundary point k = (0, 0, 0.5)", "conduction_bottom_at": "zone-boundary point k = (0.5, 0, −0.5)", "least_direct_gap_eV": 3.02, "least_direct_gap_at": "zone-boundary point k = (0, 0, 0.5)", "band_gap_with_spin_orbit_eV": 2.93, "least_direct_gap_with_spin_orbit_eV": 2.96}, "structure": {"cell": {"a": 6.772, "b": 10.998, "c": 11.258, "alpha": 101.06, "beta": 95.65, "gamma": 103.7}, "sites": [["Ta", "2i", 0.0168, 0.2644, 0.1427], ["P", "2i", 0.2278, 0.1653, 0.5449], ["P", "2i", 0.4462, 0.8031, 0.5097], ["P", "2i", 0.4448, 0.8749, 0.2283], ["P", "2i", 0.4659, 0.5765, 0.2834], ["S", "2i", 0.2258, 0.3523, 0.641], ["S", "2i", 0.2489, 0.0604, 0.6823], ["S", "2i", 0.2944, 0.8868, 0.3842], ["S", "2i", 0.315, 0.6035, 0.4355], ["S", "2i", 0.391, 0.6721, 0.1503], ["S", "2i", 0.4189, 0.3916, 0.2072], ["Cl", "2i", 0.0127, 0.6935, 0.6477], ["Cl", "2i", 0.0593, 0.5432, 0.8651], ["Cl", "2i", 0.0827, 0.2402, 0.9421], ["Cl", "2i", 0.1713, 0.1014, 0.1711], ["Cl", "2i", 0.3127, 0.8625, 0.9095]], "relaxed_in": "r²SCAN+rVV10", "starting_structure": "a calculated one from the Materials Project"}, "ground_state": {"method": "r²SCAN+rVV10", "program": "dft", "energy_above_hull_meV_per_atom": 3, "band_gap_eV": 2.28, "band_gap_with_spin_orbit_eV": 2.22, "magnetic_order": "none"}, "run_times": {"this_property": ["HSE06 single point with band energies (32 atoms, 12 k-points, bands at 5 k-points): 23 s on 32 vCPUs (AMD EPYC).", "HSE06 single point with band energies (32 atoms, 6 k-points, bands at 2 k-points): 41 s on 16 vCPUs (Intel Xeon).", "HSE06+SOC single point with band energies (32 atoms, 6 k-points, bands at 2 k-points): 2.8 min on 32 vCPUs (Intel Xeon).", "Together these used 1.9 vCPU-hours."]}}